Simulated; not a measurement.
{"step": "CoCl2* + H* → CoCl* + HCl*", "face": "CoSi₂(111)", "about": "Part of a network of reactions for the thermal atomic layer deposition of CoSi2 on itself. The slab was cut from the crystal at rev-vdW-DF2's lattice (a = 5.349 Å), and is 10.7 Å thick, with its lowest 50% of atoms held and Si outermost. In rev-vdW-DF2 it had the lowest surface energy of 18 endings of 9 low-index faces that aren't polar, each in its smallest cell, at chemical potentials midway between those of the film's equilibria with its two neighbouring solids. In rev-vdW-DF2's tests of this slab with Cl, CO and an adatom, a finer k-mesh than the energies' moved an energy of adsorption by up to 0.02 eV (1.6%), a wider cell (where the site was the same) by 0.01 eV (1.2%), and more held layers by 0.09 eV (7.5%), where the percentages are of those energies' mean size.", "method": "Plane-wave PAW DFT in our DFT code. rev-vdW-DF2 made the structures and vibrations, from starts that learned potentials proposed, and r²SCAN+rVV10, optB88-vdW and RPBE are single points on those structures. optB88-vdW is close kin to rev-vdW-DF2, so their agreement shows little, and RPBE has no dispersion, so it binds large fragments too weakly. A star marks what is adsorbed. Each fragment is alone in its cell on a clean face, where a film that grows is crowded and rough. Energies are electronic, with no zero-point energy unless they say so. The slab is Co36Si72, with its lowest 54 atoms held, in a cell of 1.12 nm² by 27.5 Å, with a dipole correction. Its k-mesh is 2×2 shifted for structures and 3×3 shifted for energies, which are extrapolated from a Gaussian smearing of 0.2 eV. Each energy had a search for lower electronic states. rev-vdW-DF2's also tested for a magnet, and the other methods have spin only where it found one. Wavenumbers are with the slab held still, so by the reduced mass the stretch of a bond to one of its atoms is too low, by up to about half where that atom is much the lighter. Reactants and products are each at their lowest found, and apart, from runs that aren't among those timed here. For a metal complex that any cycle doses, a whole silane, H2, O2, O3 and N2O, that is only among the forms in which it lands from the gas. Atoms count as bonded within 1.22 times the sum of their covalent radii plus 0.1 Å, and hollows of different stacking aren't told apart.", "search": "The learned potential PET-MAD began 18 scans and 40 guesses with the bonds half made, and refined the lowest, which it also tried at 24 other places. Another learned potential climbed from 32 copies of the lowest tops. DFT tried 3 of the lowest paths, and a lower one may exist. Moves between sites and conformers are taken to be faster than the step. One calculator jumped between all these structures, which is the likely cause of any warning on its trajectory's energy.", "known_errors": ["Against 15 barriers of small molecules on Ru, Rh, Ir and NiAl, derived from measurements (three are those of functionals that match molecular beams, one of them RPBE), the mean absolute error was 0.41 eV (46% of the mean size) in rev-vdW-DF2, 0.50 (55%) in r²SCAN+rVV10, 0.35 (39%) in optB88-vdW and 0.16 (18%) in RPBE. On average rev-vdW-DF2 put the 7 from the gas 0.56 eV (77%) too low, the 5 splittings on the surface 0.29 eV (31%) too low and the 3 recombinations 0.28 eV (22%) too high. In rev-vdW-DF2, 29 differences between them of over 0.2 eV (0.87 on average) were 58% off, and 86% had the right sign. So rev-vdW-DF2 missed our pass mark (0.2 eV and 25%, with differences under 50% off and 85% right in sign). RPBE met it. Trends between faces are barely tested. No measured case had a halogen, a precursor or a large ligand, or was on Mo or a silicide.", "In all 26 whole reactions that were checked against tabulated enthalpies (of metal halides, carbonyls and RuO₄), all four methods put the way from the gaseous precursor to the film too far uphill, by a mean 1.6 to 1.9 eV a molecule (47% to 57% of the mean size). Their spread doesn't show this error, and how it's shared among the steps is unknown.", "A random 162 steps were searched again on PET-MAD alone, about three times as hard and from another seed. In rev-vdW-DF2 its top was over 0.1 eV lower (about 14% of a typical barrier) in 24, and that much higher in 11. Only 10 of the lower ones were converged saddles that lead to the products, and those were at most 0.5 eV lower.", "As a test of the program alone, VASP made r²SCAN+rVV10 single points on the same structures for 1099 steps of smaller fragments without spin. Its barriers differed from our DFT code's by a mean 0.004 eV (0.6% of their mean size), and by at most 0.03."], "outcome": "The top is a saddle that was converged on DFT's forces, with a negative curvature along its mode. DFT relaxations from its two sides gave the structures before and after it. Those could stop at 0.05 eV/Å, so either may be a shelf and no true minimum. It's the highest point of a path of several stages, not all of which DFT followed.", "top_above_the_reactants_eV": {"rev-vdW-DF2": 1.07, "r²SCAN+rVV10": 1.08, "optB88-vdW": 1.04, "RPBE": 0.91, "range": "0.17 eV, 17% of their mean size (0.04 eV without RPBE)"}, "reaction_energy_eV": {"rev-vdW-DF2": 1.02, "r²SCAN+rVV10": 1.31, "optB88-vdW": 0.97, "RPBE": 0.76, "range": "0.55 eV, 54% of their mean size (0.34 eV without RPBE)", "signs": "agree"}, "rates": {"about": "By transition-state theory, at kT/h over the highest in free energy of the top and the two sides, with no tunnelling, diffusion or count of equivalent paths. Where two fragments meet, a constant is per site, and is to be multiplied by both coverages. The adsorbate's atoms vibrate harmonically on a rigid slab, with imaginary modes and those under 50 cm⁻¹ raised to that, which understates the entropy of what is loosely bound.", "°C": [200, 300, 400], "forward": {"rev-vdW-DF2_zero_point_change_to_the_top_eV": -0.01, "rev-vdW-DF2_prefactor_over_the_top_at_300_°C_per_s": "3.7e+13", "log10_rate_constant_per_s": {"rev-vdW-DF2": [2.2, 4.3, 5.7], "r²SCAN+rVV10": [0.4, 3.0, 4.8], "optB88-vdW": [2.5, 4.5, 5.9], "RPBE": [3.9, 5.7, 6.9], "range": [3.5, 2.7, 2.1], "range_without_RPBE": [2.1, 1.5, 1.1]}}, "backward": {"rev-vdW-DF2_zero_point_change_to_the_top_eV": -0.01, "rev-vdW-DF2_prefactor_over_the_top_at_300_°C_per_s": "1.4e+12", "log10_rate_constant_per_s": {"rev-vdW-DF2": [11.6, 11.7, 11.8], "r²SCAN+rVV10": [13.0, 13.1, 13.1], "optB88-vdW": [11.4, 11.6, 11.7], "RPBE": [10.6, 10.9, 11.1], "range": [2.4, 2.2, 2.0], "range_without_RPBE": [1.6, 1.5, 1.4]}}}, "in_rev-vdW-DF2": {"apart": {"CoCl2*": "Co to 3 Co and 4 Si; Cl to 1 Si (×2)", "H*": "H to 1 Co and 1 Si", "CoCl*": "Co to 3 Co and 4 Si; Cl to 1 Si", "HCl*": "no bond to the slab"}, "along_the_path": {"before": {"eV_against_the_top_on_the_structures_mesh": -0.03, "parting_Co1–Cl2_Å": 2.48, "forming_Cl2–H4_Å": 1.35, "bonded": "Co to 3 Co and 4 Si; Cl to 1 Si"}, "top": {"eV_against_the_top_on_the_structures_mesh": 0.0, "parting_Co1–Cl2_Å": 2.92, "forming_Cl2–H4_Å": 1.32, "bonded": "Co to 3 Co and 4 Si; Cl to 1 Si"}, "after": {"eV_against_the_top_on_the_structures_mesh": -0.06, "parting_Co1–Cl2_Å": 3.91, "forming_Cl2–H4_Å": 1.31, "bonded": "Co to 3 Co and 4 Si; Cl to 1 Si"}}, "at_the_top": {"bonds_to_the_slab_Å": {"Co1–Si(s)": [2.32, 2.33, 2.33, 2.37], "Co1–Co(s)": [2.56, 2.61, 2.61], "Cl3–Si(s)": [2.24]}, "own_bonds_Å": {"Co1–Cl3": 2.31, "Cl2–H4": 1.32}, "bader_charge_e": -0.59, "bader_charges_e": {"Co1": 0.06, "Cl2": -0.31, "Cl3": -0.61, "H4": 0.28}, "work_function_eV": {"clean": 5.15, "with_it": 5.21}, "d_band_centre_of_the_bonded_atoms_when_clean_eV": -1.26, "moment_of_the_cell_μB": 0.71, "largest_move_of_a_slab_atom_Å": 0.14, "wavenumbers_cm-1": "44i 37 63 64 132 172 180 190 275 300 335 2417", "structure_Å": "Co1 0.00 0.00 0.78; Cl2 0.00 1.80 3.08; Cl3 0.01 -1.74 2.30; H4 0.00 2.58 2.02; Si(s) 0.00 -0.01 -1.54; Co(s) -1.85 -1.11 -0.68; Co(s) 1.86 -1.11 -0.68; Co(s) 0.00 2.12 -0.65; Si(s) 1.95 1.08 0.09; Si(s) 0.00 -2.28 0.12; Si(s) -1.95 1.08 0.09"}}, "notes": ["In r²SCAN+rVV10 the top lies below the reactants or the products, so the barrier is only the rise to the higher of those."], "run_times": ["a search for a fragment's poses with the learned potential PET-MAD (111 atoms): 1,272 s on 16 vCPUs (AMD EPYC).", "a search for a step's saddles with the learned potential PET-MAD (112 atoms): 3,822 s on 16 vCPUs (AMD EPYC).", "rev-vdW-DF2 search for a saddle and its ends in our DFT code, with the learned potential PET-MAD choosing the steps, 2 runs (112 atoms): 1,196 to 1,704 s each on 16 vCPUs (AMD EPYC).", "rev-vdW-DF2 relaxation of a slab in our DFT code (108 atoms): 32 s on 16 vCPUs (AMD EPYC).", "rev-vdW-DF2 single point on a slab in our DFT code, with a search for lower electronic states, 3 runs (108 to 112 atoms): 19 to 599 s each on 16 vCPUs (AMD EPYC).", "r²SCAN+rVV10 single point on a slab in our DFT code, with a search for lower electronic states (108 atoms): 115 s on 16 vCPUs (AMD EPYC).", "optB88-vdW single point on a slab in our DFT code, with a search for lower electronic states (108 atoms): 45 s on 16 vCPUs (AMD EPYC).", "RPBE single point on a slab in our DFT code, with a search for lower electronic states (108 atoms): 34 s on 16 vCPUs (AMD EPYC).", "searches for saddles and their ends with a learned potential, and not DFT (112 atoms): 22 s on one shared H100.", "r²SCAN+rVV10 single point on a slab in our DFT code, with a search for lower electronic states (112 atoms): 365 s on 32 vCPUs (AMD EPYC).", "optB88-vdW single point on a slab in our DFT code, with a search for lower electronic states (112 atoms): 260 s on 32 vCPUs (AMD EPYC).", "RPBE single point on a slab in our DFT code, with a search for lower electronic states (112 atoms): 144 s on 32 vCPUs (AMD EPYC).", "rev-vdW-DF2 force constants of an adsorbate by finite differences in our DFT code (112 atoms): 426 s on 16 vCPUs (AMD EPYC)."]}